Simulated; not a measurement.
{"formula": "La2ScAlS6", "space_group": "P2_1/c", "property": "surface energy and band edges", "of": {"face": "(0 1 0)", "termination": "S, with S at 0.10 Å and La at 0.75 Å beneath it as cut"}, "method": {"name": "r²SCAN on a slab, with HSE06 for the band edges that are marked so", "program": "dft", "known_error": "In our tests on ten faces, ionisation energies were on average 0.4 eV off in HSE06 and 0.8 in r²SCAN, and up to 1.1 and 1.7 too low (MgO), and seven faces' affinities 0.3 and 0.4 eV off on average, and up to 0.9 and 1.2; the surface energy is untested."}, "notes": ["The cut breaks 9.7 La–S (2.88 to 3.05 Å), 3.2 Al–S (2.49 Å) and 3.2 Sc–S (2.61 Å) bonds per nm², for the two new faces together.", "The slab is bare and stoichiometric. A learned potential (PET-OMat) chose its cut and starting positions, from which r²SCAN relaxed it, with its middle held. A reconstruction may have been missed.", "The remaining notes are on the crystal's structure and ground state.", "The gap in r²SCAN is typically 20 to 30% too narrow, by our tests."], "values": {"surface_energy_J_per_m2": 0.67, "ionisation_energy_eV": 6.3, "electron_affinity_eV": 4.09, "ionisation_energy_hse06_eV": 6.65, "electron_affinity_hse06_eV": 3.85, "gap_at_face_eV": 2.2, "tensile_surface_stress_averaged_over_directions_N_per_m": 0.7, "outer_atoms_move_out_from_slab_middle_A": {"S": -0.21}}, "structure": {"cell": {"a": 6.523, "b": 7.056, "c": 11.451, "beta": 124.4}, "sites": [["La", "4e", 0.282, 0.0912, 0.752], ["Sc", "2a", 0, 0, 0], ["Al", "2d", 0.5, 0, 0.5], ["S", "4e", 0.1547, 0.0204, 0.2585], ["S", "4e", 0.2449, 0.6839, 0.0508], ["S", "4e", 0.3709, 0.1977, 0.052]], "relaxed_in": "r²SCAN", "starting_structure": "a calculated one from the Alexandria database", "slab": {"atoms": 60, "thickness_A": 21.2, "surface_cell": {"a": 6.52, "b": 9.45, "gamma": 90.3}}}, "ground_state": {"method": "r²SCAN", "program": "dft", "energy_above_hull_meV_per_atom": 28, "magnetic_order": "none"}, "run_times": {"this_property": ["The learned potential PET-OMat, first guess at the structure, which DFT may not use (20 atoms): 8 s on 4 vCPUs (AMD EPYC).", "The learned potential PET-OMat, screening and relaxations of candidate slabs, 4 runs (at most 128 atoms): from 62 s (1 face) to 6.8 min (15 faces) on 16 vCPUs, summing to 11 min.", "r²SCAN relaxation in a fixed cell, 6 runs (cell with vacuum): from 17 s (40 atoms, 6 k-points, 6 steps) to 93 s (60 atoms, 6 k-points, 7 steps) on 16 vCPUs, summing to 5.0 min.", "r²SCAN single point, 6 runs (cell with vacuum): from 10 s (40 atoms, 12 k-points) to 82 s (60 atoms, 12 k-points) on 16 vCPUs, summing to 2.8 min.", "r²SCAN single point, 6 runs: from 23 s (20 atoms, 36 k-points) to 48 s (40 atoms, 4 k-points, cell with vacuum) on 4 vCPUs (Intel Xeon), summing to 3.6 min.", "r²SCAN single point with band energies, 3 runs (60 atoms, cell with vacuum): from 43 s (12 k-points, bands at 16 k-points) to 4.0 min (12 k-points, bands at 17 k-points) on 16 vCPUs, summing to 7.4 min.", "r²SCAN single point with band energies, 2 runs (20 atoms, 24 k-points, bands at 1 k-point): 26 to 28 s each on 4 vCPUs (Intel Xeon).", "HSE06 single point with band energies (20 atoms, 24 k-points, bands at 1 k-point): 15 s on 16 vCPUs (AMD EPYC).", "HSE06 single point, 3 runs (40 atoms, 4 k-points, cell with vacuum): 28 to 84 s each on 16 vCPUs, summing to 2.9 min.", "Together these used 8.1 vCPU-hours.", "These runs were for 3 cuts of its faces together."]}}